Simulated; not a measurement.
{"formula": "LaYAu2Si2", "space_group": "P-3m1", "property": "electric field gradients and quadrupole couplings", "method": {"name": "r²SCAN", "program": "dft", "known_error": "These runs use's own PAW data, which differ from the ground state's."}, "notes": ["The gradients are for atoms at rest. Vzz is the tensor's principal value of largest size. A coupling is the size of eQVzz/h, for the isotope's tabulated quadrupole moment Q (Stone, IAEA, INDC(NDS)-0833, 2021).", "Spin–orbit coupling is left out, which can move the gradients at and beside Au. In our tests it moved some heavy elements' by next to nothing, and Bi's in Bi₂Se₃ by over half."], "caution": "Some of these results are doubtful; see the notes after them.", "values": {"sites": {"La": {"Vzz_1e21_V_per_m2": -1.59, "asymmetry": 0.0, "isotope": "139La", "quadrupole_coupling_size_MHz": 7.91, "highest_NQR_line_MHz": 1.69}, "Y": {"Vzz_1e21_V_per_m2": -0.72, "asymmetry": 0.0}, "Au": {"Vzz_1e21_V_per_m2": 43.0, "asymmetry": 0.0, "Vzz_axis": "along c", "isotope": "197Au", "quadrupole_coupling_size_MHz": 569, "highest_NQR_line_MHz": 284}, "Si": {"Vzz_1e21_V_per_m2": -1.29, "asymmetry": 0.0}}}, "structure": {"cell": {"a": 4.317, "c": 8.164}, "sites": [["La", "1a", 0, 0, 0], ["Y", "1b", 0, 0, 0.5], ["Au", "2d", "1/3", "2/3", 0.2717], ["Si", "2d", "1/3", "2/3", 0.7428]], "relaxed_in": "r²SCAN", "starting_structure": "a calculated one from the Open Quantum Materials Database"}, "ground_state": {"method": "r²SCAN", "program": "dft", "energy_above_hull_meV_per_atom": 0, "magnetic_order": "none"}, "notes_on_the_results": {"notes": ["By Löwdin's projections in the DFT code, Au's d orbitals hold 9.53 electrons, and dxy + dx²−y² − (dxz + dyz)/2 − dz² is −0.08, with z along the axis of Vzz. These counts move charge from anions to cations, so they compare only between sites with like neighbours, and to about 0.03 electron. A positive imbalance makes Vzz more positive, but uneven p orbitals, which aren't counted, often outweigh it.", "The gradient at Au is less sure than the known error says. Those of linear gold(I) were 11 to 38% too small, and those of square-planar gold(III) up to 1.9 mm/s off, most of all where the measured one is near zero.", "At La, Y and Si, a coarser mesh of k-points may change the gradient by up to a quarter, or by 0.04 × 10²¹ V/m² where it is small."]}, "run_times": {"this_property": ["r²SCAN single point with electric field gradients (6 atoms, 3,630 k-points): 1.7 min on 4 vCPUs (Intel Xeon).", "r²SCAN single point with electric field gradients on a coarser k-mesh as a check (6 atoms, 1,800 k-points): 28 s on 4 vCPUs (Intel Xeon).", "r²SCAN single point (6 atoms, 882 k-points): 18 s on 4 vCPUs (AMD EPYC).", "Together these used 10 vCPU-minutes."]}}